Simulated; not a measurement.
{"formula": "HfZr2Ir", "space_group": "I-42m", "property": "electric field gradients and quadrupole couplings", "method": {"name": "r²SCAN", "program": "dft", "known_error": "These runs use the DFT code's usual PAW data, as the ground state did."}, "notes": ["The gradients are for atoms at rest. Vzz is the tensor's principal value of largest size. A coupling is the size of eQVzz/h, for the isotope's tabulated quadrupole moment Q (Stone, IAEA, INDC(NDS)-0833, 2021). A site's number counts its element's sites in the structure's order.", "Spin–orbit coupling is left out, which can move the gradients at and beside Hf and Ir. In our tests it moved some heavy elements' by next to nothing, and Bi's in Bi₂Se₃ by over half.", "The gradients are those of the magnetic state, whose order, uneven filling of the orbitals or slight distortion can give a site a gradient or an asymmetry that the structure's symmetry forbids. Where it makes a site's atoms differ, the largest is given. An NQR line leaves out the hyperfine field of that order, which would split it."], "caution": "Some of these results are doubtful; see the notes after them.", "structure": {"cell": {"a": 10.735, "c": 5.716}, "sites": [["Hf", "8i", 0.2054, 0.2054, 0.2603], ["Zr", "8f", 0.3529, 0, 0], ["Zr", "8i", 0.096, 0.096, 0.7631], ["Ir", "8g", 0.2914, 0, 0.5]], "relaxed_in": "r²SCAN", "starting_structure": "a calculated one, made by putting other elements into a structure from the Materials Project or the Crystallography Open Database and relaxing it with the learned potential PET-OMat"}, "values": {"sites": {"Hf": {"Vzz_1e21_V_per_m2": 9.24, "asymmetry": 0.01, "isotope": "177Hf", "quadrupole_coupling_size_MHz": 753, "highest_NQR_line_MHz": 161}, "Zr1": {"Vzz_1e21_V_per_m2": 5.57, "asymmetry": 0.71, "isotope": "91Zr", "quadrupole_coupling_size_MHz": 23.7, "highest_NQR_line_MHz": 6.58}, "Zr2": {"Vzz_1e21_V_per_m2": 10.9, "asymmetry": 0.1, "isotope": "91Zr", "quadrupole_coupling_size_MHz": 46.4, "highest_NQR_line_MHz": 13.9}, "Ir": {"Vzz_1e21_V_per_m2": 24.4, "asymmetry": 0.72, "Vzz_axis": "at right angles to c", "isotope": "191Ir", "quadrupole_coupling_size_MHz": 481, "highest_NQR_line_MHz": 261}}}, "ground_state": {"method": "r²SCAN", "program": "dft", "energy_above_hull_meV_per_atom": 33, "magnetic_order": "ferromagnetic", "kind_of_order_is_decided_in_this_method": false}, "notes_on_the_results": {"notes": ["By Löwdin's projections in the DFT code, Ir's d orbitals hold 7.96 electrons, and dxy + dx²−y² − (dxz + dyz)/2 − dz² is −0.02, with z along the axis of Vzz. These counts move charge from anions to cations, so they compare only between sites with like neighbours, and to about 0.03 electron. A positive imbalance makes Vzz more positive, but uneven p orbitals, which aren't counted, often outweigh it.", "The gradient at Ir is less sure than the known error says.", "At Hf, Zr1 and Zr2, a coarser mesh of k-points may change the gradient by up to a quarter, or by 0.04 × 10²¹ V/m² where it is small.", "The remaining notes are on the crystal's structure and ground state.", "The magnetic order is undecided, since the lowest states are too close to rank with confidence. DFT often gives a metal weak moments that the real one lacks, so this one's may not be real."]}, "run_times": {"this_property": ["r²SCAN single point with electric field gradients (16 atoms, 648 k-points, spin-polarised): 2.9 min on 16 vCPUs (Intel Xeon).", "r²SCAN single point with electric field gradients on a coarser k-mesh as a check (16 atoms, 320 k-points, spin-polarised): 9.0 min on 4 vCPUs (Intel Xeon).", "r²SCAN single point (16 atoms, 320 k-points, spin-polarised): 62 s on 16 vCPUs (AMD EPYC).", "Together these used 98 vCPU-minutes."]}}